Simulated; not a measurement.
{"fragment": "SiH3", "formula": "SiH3", "covered_by": "PF3*, 3 in the cell, or 3.1 a nm²", "face": "CsCl-type RuSi(110)", "about": "Part of a network of reactions for the thermal atomic layer deposition of RuSi on itself. The slab was cut from the crystal at rev-vdW-DF2's lattice (a = 2.931 Å), and is 6.3 Å thick, with its lowest 50% of atoms held and Ru and Si outermost. In rev-vdW-DF2 it had the lowest surface energy of 8 endings of 5 low-index faces that aren't polar, each in its smallest cell, at chemical potentials midway between those of the film's equilibria with its two neighbouring solids. In rev-vdW-DF2's tests of this slab with Cl, CO and an adatom, a finer k-mesh than the energies' moved an energy of adsorption by up to 0.03 eV (1.5%), a wider cell (where the site was the same) by 0.02 eV (1.1%), and more held layers by 0.04 eV (2.2%), where the percentages are of those energies' mean size. The film is taken to be this form of the crystal, though it may grow in another, or be amorphous.", "method": "Plane-wave PAW DFT in our DFT code. rev-vdW-DF2 made the structures and vibrations, from starts that learned potentials proposed, and r²SCAN+rVV10, optB88-vdW and RPBE are single points on those structures. optB88-vdW is close kin to rev-vdW-DF2, so their agreement shows little. RPBE has no dispersion, so it binds large fragments too weakly, to the slab and to each other. A star marks what is adsorbed. Energies are electronic, with no zero-point energy unless they say so. PET-MAD ran with D3 dispersion. The slab is Ru32Si32, with its lowest 32 atoms held, in a cell of 0.97 nm² by 22.5 Å, with a dipole correction. Its k-mesh is 2×2 shifted for structures and 3×3 for energies, which are extrapolated from a Gaussian smearing of 0.2 eV. Each energy had a search for lower electronic states. rev-vdW-DF2's also tested for a magnet, and the other methods have spin only where it found one. In a bond or a structure the slab's atoms are marked (s) and the layer's (l), and z is from the slab's highest atom under the layer alone. Atoms count as bonded within 1.22 times the sum of their covalent radii plus 0.1 Å, and hollows of different stacking aren't told apart. Wavenumbers are with the slab held still, so by the reduced mass the stretch of a bond to one of its atoms is too low, by up to about half where that atom is much the lighter. The layer is held still too, so the stretch of a heavy atom's bond to one of its light atoms can be several times too low. The layer's copies are spectators, and whatever the equation names is added to them. Every structure has that same count, which stay whole on the slab but are arranged anew, and its energy is taken against the layer alone, as its own search arranged it, which needn't be the lowest way. What is added can squeeze the spectators into the rest of a small cell, which can cost more than on a wide face at this coverage. Only a metal atom that is added, bare or in a complex, may bond to spectators, and not if one of its ligands is their like. Any other bond to one counts as another species, and so as another step. Whether such a layer would form, or last at a process's temperature, isn't tested here.", "the_layer_alone_in_rev-vdW-DF2": {"copies_by_their_bonds": {"P to 1 Ru": 3}}, "known_errors": ["Against 9 binding energies of H, O and small molecules on Ru, Rh and Ir, derived from measurements, the mean absolute error was 0.33 eV (29% of the mean size) in rev-vdW-DF2, 0.49 (43%) in r²SCAN+rVV10, 0.33 (29%) in optB88-vdW and 0.29 (25%) in RPBE. In rev-vdW-DF2, all of them were too strong. RPBE's error is mostly that of NH₃ and two alkanes, which it binds too weakly or not at all. In rev-vdW-DF2, 7 differences between them of over 0.2 eV (0.61 on average) were 25% off, and 100% had the right sign. So rev-vdW-DF2 missed our pass mark (0.2 eV and 25%, with differences under 50% off and 85% right in sign). Trends between faces are barely tested. No measured case had a halogen, a precursor or a large ligand, or was on Mo or a compound.", "That check is of clean faces. Among spectators only two values were checked, water's binding among O on Ru and CO's barrier to burning among O on Rh (with 0.44 of a layer, against the measured 0.5), and the mean absolute error was 0.18 eV (20% of the mean size) in rev-vdW-DF2, 0.33 (37%) in r²SCAN+rVV10, 0.18 (21%) in optB88-vdW and 0.27 (30%) in RPBE. These are too few for a pass.", "A lower arrangement may exist. A fragment that is no step's reactant has seldom had such a start.", "Of 161 random states and tops on covered faces, a search twice as long from another seed found one lower by over 0.1 eV for 29 (18%), by 1.12 eV at most, and only a higher one for 25. It found one for 1 of the 2 that had none.", "In 14 random cases with no spin in the narrower cells, VASP's r²SCAN+rVV10 gave the saddles' heights over their two ends within 0.008 eV of this program's on average (1.0% of their mean size), and 0.04 eV at worst."], "search": "The learned potential PET-MAD relaxed 72 starts, and then 32 changes to the lowest. Some were set aside, as a spectator broke up (1 start); it broke up (1 start). Another learned potential relaxed the lowest again. DFT relaxed 5 of the proposed structures.", "reaction": "SiH4(g) → SiH3* + 0.5 H2(g)", "its_energy_eV": {"covered": {"rev-vdW-DF2": -1.2, "r²SCAN+rVV10": -1.29, "optB88-vdW": -1.09, "RPBE": -0.51, "range": "0.78 eV, 76% of their mean size (0.20 eV without RPBE)", "signs": "agree"}, "clean": {"rev-vdW-DF2": -1.34, "r²SCAN+rVV10": -1.46, "optB88-vdW": -1.2, "RPBE": -0.82}}, "rise_from_the_clean_face_eV": {"rev-vdW-DF2": 0.13, "r²SCAN+rVV10": 0.16, "optB88-vdW": 0.12, "RPBE": 0.31, "range": "0.19 eV, 106% of their mean size (0.04 eV without RPBE)", "signs": "agree"}, "in_rev-vdW-DF2": {"bonded": "Si to 2 Ru; H to 1 Ru", "bonded_on_the_clean_face": "Si to 2 Ru; H to 1 Ru", "bonds_to_the_slab_Å": {"Si1–Ru(s)": [2.42, 2.6], "H2–Ru(s)": [1.76]}, "own_bonds_Å": {"Si1–H2": 1.71, "Si1–H3": 1.5, "Si1–H4": 1.5}, "bader_charge_e": 0.13, "bader_charges_e": {"Si1": 1.85, "H2": -0.46, "H3": -0.63, "H4": -0.63}, "work_function_eV": {"the_layer_alone": 5.3, "with_it": 5.22}, "wavenumbers_cm-1": "118 176 295 388 507 601 660 949 1163 1488 2123 2129", "to_the_nearest_spectators_Å": ["Si1–F(l) 3.18", "H4–P(l) 3.33", "H3–P(l) 3.33"], "structure_Å": "Si1 0.00 0.00 1.90; H2 -0.97 -1.38 1.66; H3 -0.97 0.70 2.81; H4 0.98 -0.68 2.81; Ru(s) 0.69 0.98 -0.20; Ru(s) -0.95 -1.35 -0.10; F(l) 1.69 2.42 3.07; P(l) 4.19 -1.34 2.19; P(l) -2.66 3.50 2.19"}, "run_times": ["a search for a fragment's layers with the learned potential PET-MAD (96 atoms): 1,677 s on 16 vCPUs (AMD EPYC).", "anneals by molecular dynamics, and relaxations with a learned potential, and not DFT (76 atoms): 158 s on one shared H100.", "relaxations with a learned potential, and not DFT, 2 runs (76 to 80 atoms): 2 to 3 s each on one shared H100.", "rev-vdW-DF2 relaxation of a slab in our DFT code, 10 runs (76 to 80 atoms): 40 to 277 s each on 16 vCPUs (AMD EPYC, Intel Xeon).", "rev-vdW-DF2 single point on a slab in our DFT code, with a search for lower electronic states, 3 runs (76 to 80 atoms): 17 to 224 s each on 16 vCPUs (AMD EPYC).", "a search for a fragment's poses with the learned potential PET-MAD (68 atoms): 108 s on 16 vCPUs (AMD EPYC).", "a search for a fragment's poses among spectators with the learned potential PET-MAD (80 atoms): 229 s on 16 vCPUs (AMD EPYC).", "r²SCAN+rVV10 single point on a slab in our DFT code, with a search for lower electronic states, 2 runs (76 to 80 atoms): 85 to 152 s each on 16 vCPUs (AMD EPYC).", "optB88-vdW single point on a slab in our DFT code, with a search for lower electronic states, 2 runs (76 to 80 atoms): 92 to 138 s each on 16 vCPUs (Intel Xeon).", "RPBE single point on a slab in our DFT code, with a search for lower electronic states, 2 runs (76 to 80 atoms): 33 to 36 s each on 16 vCPUs (AMD EPYC, Intel Xeon).", "rev-vdW-DF2 force constants of an adsorbate by finite differences in our DFT code (80 atoms): 230 s on 16 vCPUs (AMD EPYC)."]}